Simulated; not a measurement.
{"film": "amorphous InGaZnO₄", "defect": "an oxygen vacancy", "series": "Oxygen vacancies in amorphous InGaZnO₄, from site to site", "method": "Plane-wave PAW DFT in our DFT code, at the one k-point (¼, ¼, ¼) and at the film's own fixed lattice. r²SCAN found the structures, with the middle of a smooth cutoff at 330 eV in the searches and then at 540 eV. HSE06, DD-PBE0 and HISS are single points at those structures, at 510 eV. DD-PBE0 has 1/ε∞ = 0.276 of exact exchange, by the film's calculated ε∞, and HISS is a double range-separated hybrid. An even number of electrons was relaxed without spin, and then tested for a lower magnetic state in r²SCAN, but in the hybrids only at saddles with a narrow gap. \"HSE06, relaxed\" is no single point, but has each structure converged again in HSE06. At each charge DFT relaxed starting structures about the site, and for a full shell that stayed there a learned potential proposed more. The lowest form at the site was taken, which needn't be the lowest in the cell. Where hops were searched, it then settled, step by step, into any lower minimum that it reaches with its electrons kept, either over less than 0.2 eV or, if that minimum is no hop away, by a way no higher than its lowest hop. Values are for the settled form unless they say otherwise. A vacancy lies at that O site of the perfect film which is left over when all O are matched to those by the least movement, so it can move while trapped electrons stay on some of the same metals. An ionised one often settles at another site, and its main level then includes that move. Annealing, which wasn't done, would let an ionised one find lower sites and the glass close up further about it, and so raise its levels. A formation energy has the Fermi level at the conduction edge, counts O from ½O₂ and H from ½H₂ at rest, and has Kumagai and Oba's correction for a charge's images. A level (q/q′) is the Fermi level at which those charges tie. Levels are counted from the same method's conduction edge in the perfect cell, with its atoms at rest, so a negative one is in the gap and a positive one in the band. That edge is at Γ, from a 2×2×2 mesh. Electrons that spread over more than a quarter of the atoms are the band's, and give no value. Atoms' shares and charges, lengths and harmonic wavenumbers are r²SCAN's. A free energy adds the ideal gas and three modes for each atom that comes or goes, and no other change in the film's vibrations or edges. To see whether the glass itself had relaxed, each full shell's form was undone, with any missing O put back in the best of up to 25 holes. A form one hop away wasn't, and may include such a gain. It's the end of one of the lowest few hops, and others may end lower. In, Ga and Zn count as bonded to O within 2.65, 2.35 and 2.5 Å, and to H within 2.45, 2.2 and 2.25. A bond to O is broken or made if it passes that by 0.15 Å on both sides. Coordinates are in Å from the O, the vacant site, the H or the middle of two H.", "film's_making": "The film is modelled by 8 cubic, periodic and stoichiometric cells of 168 atoms, with no surface and no hydrogen of their own. A learned potential cooled each from a melt, at 10 K/ps from 1,900 to 700 K, at no pressure. r²SCAN relaxed the cells to zero pressure, though a cube keeps a shear stress of about 1 GPa, and aged them: it put a vacancy (neutral, and +2) or a proton at each O, or a hydride beside each metal atom, relaxed, undid that and relaxed again, and kept any form that was over 0.04 eV lower with no O–O or metal–metal bond. A wider search can still find lower ones. A sputtered or ALD film isn't made so, and its structure may differ.", "known_errors": "At 34 sites r²SCAN's search was repeated with twice the effort and another seed. Of their 60 forms, 49 kept their energy within 0.05 eV. Seven came out lower, by up to 0.4 eV (about 30% of r²SCAN's gap), and four higher, by up to 0.75. Forms in five compositions were relaxed again in cells eight times as large, in r²SCAN at the lower cutoff and with no new search. Some bare vacancies then gave their electrons to the band, and fell by 0.4 to 1.5 eV (30% of r²SCAN's gap or more), so the small cell can hold forms that a film wouldn't. They were all three neutral ones whose filled level lay within 0.3 eV of the conduction edge, three of 13 from there to 0.7, and seven of nine at +1 within 0.6, but none of 13 deeper forms. With electrons kept at the defect, 39 levels moved by 0.05 eV (root mean square; 4% of that gap), and 81 formation energies by 0.06, but 20 others, in which more than five atoms move over 0.5 Å, by 0.18 (15%). At the same structures, 16 r²SCAN levels differed in VASP by 0.04 eV, and 40 formation energies by 0.07 (root mean squares; 3 and 5% of the gap). From each method's conduction edge, 29 levels lay on average 0.57 eV higher in r²SCAN than in the RPA with G₀W₀'s edge, and 0.40 higher in HSE06 (19 and 14% of G₀W₀'s gap). DD-PBE0's and HISS's differed from the RPA's by 2 and 5% of it (root mean squares), though their gaps are 17% wider. Where the ionised vacancy barely stays at its site, how far it settles depends on the search. ", "lab_check": "We found no measured thermodynamic level or formation energy of this defect in an amorphous film, so those and their trends with composition are unchecked. In crystalline ZnO, each method makes the vacancy deep, with no stable +1 charge, as is observed. Its filled level's depth there was 32% (1.0 eV) less than its absorption peak's energy in HSE06, which misses our bar of 0.8 eV, and 9 to 11% less in DD-PBE0 and HISS. With no bar set, 53 neutral vacancies' filled levels in amorphous InGaZnO₄ were compared with the mean optical depths of states in two sorts of transistor, which were put down to vacancies only by comparison with DFT. On average HSE06's were 17 and 31% too shallow, DD-PBE0's 36 and 13% too deep, and HISS's within 15%. HSE06's gap of amorphous InGaZnO₄ is 21% under measured ones, and DD-PBE0's and HISS's are 8 to 9% over.", "cell": {"atoms": "In24 Ga24 Zn24 O96", "side_Å": 12.96, "film's_density_g/cm³": 5.84}, "site": "cell 4, site 73 (In2Ga), an O that was chosen at random, apart from its cell's others", "that_O_in_the_perfect_film": {"its_metals_(and_how_many_O_each_has)": "Ga at 1.85 Å (4 O), In at 2.10 Å (5 O), In at 2.14 Å (5 O)", "Bader_charge_e": -1.3, "electron's_potential_energy_over_the_mean_at_O_eV": 0.26, "atoms_within_3.5_Å_xyz": "O 0.00 0.00 0.00; Ga -0.24 1.61 0.86; In 1.90 0.34 -0.84; In -0.69 -1.92 0.66; O 2.20 1.27 1.13; O -2.10 2.03 0.54; O -2.63 -1.46 0.20; O 0.19 3.06 -0.19; O -0.11 1.51 2.69; O 1.30 -2.70 1.09; O 1.47 -0.65 -2.76; O -0.16 -3.03 -1.28; O -0.25 1.90 -2.84"}, "cell's_gap_eV": {"r²SCAN": 1.54, "HSE06": 2.65, "DD-PBE0": 3.6, "HISS": 3.55, "HSE06, relaxed": 2.73}, "calculated_static_permittivity_in_the_correction": 13.1, "charges": [{"charge": "+2", "starting_structures": "29, of which 16 went to another place or bonding", "has_settled_at_another_O_site": {"its_metals_(and_how_many_O_each_has)": "Ga at 1.93 Å (6 O), In at 2.16 Å (5 O), In at 2.19 Å (5 O)", "Bader_charge_e": -1.32, "electron's_potential_energy_over_the_mean_at_O_eV": 0.67}, "from_the_chosen_site_Å": 2.78, "film's_change": {"furthest_move": "O by 2.49 Å", "move_over_0.5_Å": "2 O", "bonds_broken": "1 In–O and 2 Ga–O", "bonds_made": "1 In–O"}, "atoms_within_3.5_Å_xyz": "O 0.69 0.92 1.73; Ga 1.93 0.83 0.33; In -0.60 -0.60 2.31; O -1.92 -1.26 -0.90; In -0.39 -1.03 -2.26; Ga -2.53 0.35 -0.26; O 0.98 -2.19 -1.28; O -2.32 0.23 1.55; O 1.33 2.43 -0.52; O -1.89 1.71 -1.29; O 2.56 0.10 -1.30; O 2.53 -1.05 0.95; Ga 2.71 -1.68 -0.84; In -0.54 3.20 -0.90; O 0.49 0.48 -3.35; O -0.05 -2.56 2.32", "formation_energy_eV": {"r²SCAN": 2.8, "HSE06": 2.92, "DD-PBE0": 3.74, "HISS": 3.75, "HSE06, relaxed": 2.97}, "of_which_the_images'_correction_in_r²SCAN_eV": 0.41, "formation_energy_at_the_chosen_site,_before_it_settles_eV": {"r²SCAN": 3.95, "HSE06": 4.14, "DD-PBE0": 4.98, "HISS": 5.06}}, {"charge": "+1", "starting_structures": "4, of which 4 gave electrons to the conduction band", "no_form": "r²SCAN found none here, and the hybrids weren't tried."}, {"charge": "0", "starting_structures": "25, of which 5 gave electrons to the conduction band", "trapped_electrons": {"of_the_highest_filled_level": "Ga with 3 O has 21% (and gains 0.62 e), In with 4 O has 18% (and gains 0.52 e)", "closest_of_those_metals": "Ga–In at 2.63 Å, against 3.01 in the perfect film"}, "film's_change": {"furthest_move": "In by 0.51 Å", "move_over_0.5_Å": "1 In"}, "atoms_within_3.5_Å_xyz": "Ga -0.19 1.52 0.70; In 1.66 0.37 -0.77; In -0.88 -2.40 0.77; O -2.48 -1.37 0.12; O 2.27 1.30 1.20; O -2.08 1.95 0.47; O -0.12 1.38 2.56; O 1.22 -2.70 1.09; O 1.42 -0.67 -2.75; O 0.07 3.22 -0.09; O 3.22 -0.97 -0.36; O -0.18 -3.14 -1.33; O -0.25 1.90 -2.85", "trapped_electrons'_Kohn–Sham_level_eV": {"r²SCAN": -0.58, "HSE06": -1.18, "DD-PBE0": -2.03, "HISS": -1.71, "HSE06, relaxed": -1.25}, "formation_energy_eV": {"r²SCAN": 3.88, "HSE06": 3.67, "DD-PBE0": 3.72, "HISS": 4.02, "HSE06, relaxed": 3.67}}], "level_(+2/0)_from_the_conduction_edge_eV": {"r²SCAN": 0.54, "HSE06": 0.38, "DD-PBE0": -0.01, "HISS": 0.14, "HSE06, relaxed": 0.35}, "stable_charge_at_the_conduction_edge,_before_any_hop": {"r²SCAN": "+2", "HSE06": "+2", "DD-PBE0": "0", "HISS": "+2", "HSE06, relaxed": "+2"}, "those_methods_agree_on_it": false, "levels_with_every_charge_at_the_chosen_site_eV": {"(+2/0)": {"r²SCAN": -0.03, "HSE06": -0.24, "DD-PBE0": -0.63, "HISS": -0.52}}, "note_on_the_runs": "A run of rough relaxations has up to four, with the time of all and the steps of the longest.", "run_times": ["rough r²SCAN relaxations of a search, in our DFT code, 8 runs (167 to 168 atoms): 55 to 591 s each on 4 vCPUs (AMD EPYC, Intel Xeon).", "relaxations with a learned potential, and not DFT, 2 runs (167 atoms): 7 to 8 s each on one shared H100.", "rough r²SCAN relaxations of a search, in our DFT code, 21 runs (167 to 168 atoms): 51 to 636 s each on 8 vCPUs (AMD EPYC, Intel Xeon).", "r²SCAN relaxation and single point, in our DFT code, 3 runs (167 atoms): 205 to 248 s each on 8 vCPUs (AMD EPYC).", "single points in HSE06, DD-PBE0, HISS, with the search for lower states, in our DFT code, 4 runs (167 to 168 atoms): 39 to 51 s each on one H200.", "HSE06 relaxation and single point, in our DFT code, 4 runs (167 to 168 atoms): 20 to 27 s each on one H200.", "the molecule O₂ in each method, in our DFT code (2 atoms): 231 s on 8 vCPUs (AMD EPYC).", "r²SCAN force constants by finite differences, in our DFT code (168 atoms): 266 s on 8 vCPUs (AMD EPYC).", "r²SCAN relaxation and single point, in our DFT code (168 atoms): 13 s on one H200.", "single points in r²SCAN, HSE06, DD-PBE0, HISS, with the search for lower states, in our DFT code (168 atoms): 118 s on one H200.", "single points in HSE06, with the search for lower states, in our DFT code (168 atoms): 38 s on one H200."]}